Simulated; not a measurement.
{"formula": "Mn4Zn2CN", "space_group": "P-3m1", "property": "orbital make-up of the electronic states", "method": {"name": "r²SCAN, with Löwdin's projections of the states", "program": "our DFT code", "known_error": "In our tests on 61 crystals, our DFT code and VASP agreed within 0.05 eV on a centre and 1 point on a share nine times in ten, but another choice of orbitals often changes a share by 10 to 60% of itself, and typically moves a centre by 0.1 eV, or by 0.3 for an early metal's d and 0.7 for a metal's p."}, "notes": ["Our DFT code projects the states on free atoms' orbitals, made orthogonal by Löwdin's method, and our own script averages over energy, so counts and shares are approximate.", "A shell's centre is the mean energy of the middle 80% of its filled states, over all its element's atoms, and its marks are the means around their 10% and 90% points. Its count includes its share of the bonds, so a formally empty shell has one too.", "What a shell has below the lowest energy that is counted, as in the 2s bands of N, O and F, is left out, so its count can be short.", "In our tests against measurement (in arXiv:1505.05245 and arXiv:2007.11150), r²SCAN put the d states of Zn and Cd 1.6 to 3.2 eV too high.", "Energies are from the Fermi level, and states are counted down to −12 eV, or −17 for Zn 3d. A shell may have gaps between its marks, so its centre is a mean and needn't be a level. Weight in a distant band can pull a mark far out, and the centre too.", "Densities of states are of both spins, and are converged to about 5%, except beside narrow peaks and in dips. Those at the Fermi level are averaged over about 0.1 eV, so beside a steep edge they take in its tail.", "The rest of the states lies in shells that aren't named, such as most elements' outer s, or in no orbital, as between the atoms. Most metals' empty p shells aren't projected on, so their neighbours' counts and shares take in part of that weight.", "The remaining notes are on the crystal's structure and ground state.", "r²SCAN can give a metal moments that are too large, or that the real one lacks, and can choose the wrong order.", "r²SCAN's large moments on Mn made several metals' volumes over 5% too large in our tests."], "caution": "The crystal's structure or ground state is in some doubt; see the notes after the results.", "values": {"filled_shells": {"Mn 3d": {"electrons_per_atom": 5.6, "centre_eV": -2.95, "lower_mark_eV": -5.9, "upper_mark_eV": -0.8}, "Zn 3d": {"electrons_per_atom": 10.0, "centre_eV": -7.37, "lower_mark_eV": -7.7, "upper_mark_eV": -7.0}, "C 2p": {"electrons_per_atom": 3.5, "centre_eV": -4.6, "lower_mark_eV": -6.6, "upper_mark_eV": -1.4}, "N 2p": {"electrons_per_atom": 4.4, "centre_eV": -5.74, "lower_mark_eV": -7.8, "upper_mark_eV": -1.8}}, "states_at_the_fermi_level_per_eV_per_atom": 0.53, "mean_states_per_eV_per_atom_in_ranges_from_the_fermi_level": {"−1.5 to 0 eV": 0.54, "−0.3 to 0 eV": 0.44, "0 to 0.3 eV": 0.4, "0 to 1.5 eV": 0.46}, "shares_at_the_fermi_level_percent": {"Mn 3d": 73, "C 2p": 4, "N 2p": 2, "Zn 3d": 1, "the rest": 20}, "states_at_the_fermi_level_per_eV_per_atom_of_its_element": {"Mn 3d": 0.77, "Zn 3d": 0.015, "C 2p": 0.19, "N 2p": 0.086}}, "structure": {"cell": {"a": 2.868, "c": 13.002}, "sites": [["Mn", "2d", "1/3", "2/3", 0.0859], ["Mn", "2d", "1/3", "2/3", 0.4113], ["Zn", "2d", "1/3", "2/3", 0.7531], ["C", "1a", 0, 0, 0], ["N", "1b", 0, 0, 0.5]], "relaxed_in": "r²SCAN", "starting_structure": "a calculated one from the Open Quantum Materials Database"}, "ground_state": {"method": "r²SCAN", "program": "our DFT code", "energy_above_hull_meV_per_atom": 44, "magnetic_order": "antiferromagnetic"}, "notes_on_the_results": {"notes": ["Within 1.5 eV of the Fermi level the density of states, per eV and atom and averaged over about 0.1 eV, is highest (1.01) at the upper end of that range. Within 1.5 eV of the Fermi level it is lowest (0.26) at +0.35 eV.", "The remaining notes are on the crystal's structure and ground state.", "In its magnetic order, a distortion strains the crystal by up to 3.0% and shifts atoms by up to 0.06 Å, which is averaged out in the structure that is given."]}, "run_times": {"this_property": ["Our DFT code, r²SCAN single point with density of states (16 atoms, 288 k-points, 1,540-point k-mesh for the density of states, spin-polarised): 60 s on 16 vCPUs (AMD EPYC)."]}}